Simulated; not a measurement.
{"formula": "Cu2HfSi", "space_group": "Cmcm", "property": "optical response and colour of a metal", "method": {"name": "r²SCAN", "program": "dft", "known_error": "In our tests on 21 metals, its reflectance near 633 nm missed the measured one by 4 percentage points in the median, but by 19 to 28 in copper, TiN and AuAl₂, and in an earlier test by 38 in VN."}, "notes": ["The spectrum is that of independent particles, without local fields or spin–orbit coupling. The free electrons' damping isn't calculated, but taken as 0.1 eV. The transitions between bands are smeared by 0.1 eV, and their lifetimes, which would smooth peaks and dips, are left out.", "A reflectance is a flat surface's at normal incidence, and the colour is that of its mirror reflection in daylight. They and ε are means over polarisations. The film is free-standing and has that mean ε, and the sunlight is AM1.5G. The sphere is far smaller than the wavelength, and a value for a range is a mean over photon energy.", "r²SCAN puts the filled d bands of Cu too high, so any transitions from them begin too low, in a true metal by some tenths of an eV.", "The lowest plasmon is taken as the first energy at which ε₁ rises through zero with an ε₂ under 2, or under 5 if that zero is sharp. The strongest peak of energy loss can lie far higher. Over 8 eV ε₁ often grazes zero, so the plasmon can be many eV wide, and another zero could have counted. Its energy hasn't been tested against measurement."], "values": {"unscreened_plasma_energy_of_free_electrons_eV": 3.54, "least_unscreened_plasma_energy_over_polarisations_eV": 3.11, "polarisation_of_plasmon_and_onset": "along a", "lowest_plasmon_eV": 17.98, "interband_onset_eV": null, "reflectance_percent": {"450 nm": 50, "550 nm": 51, "633 nm": 54, "650 nm": 54}, "permittivity_at_633_nm": {"ε1": 4.2, "ε2": 24}, "interband_ε2": {"0.5 eV": 21, "0.75 eV": 26, "1 eV": 27, "1.25 eV": 25, "1.5 eV": 23, "2 eV": 23, "3 eV": 15, "5 eV": 10}, "colour_CIELAB": {"L*": 77, "a*": 1, "b*": 2, "C*": 3}, "sunlight_absorbed_by_an_opaque_piece_percent": 47, "daylight_through_a_10_nm_film_percent": 22, "width_of_hyperbolic_range_eV": 0.0, "absorption_of_a_small_sphere_in_water_um2_per_um3": {"400 to 700 nm": 13, "700 to 1350 nm": 4.3}, "mean_interband_ε2_from_800_to_2500_nm": 25}, "structure": {"cell": {"a": 3.897, "b": 9.339, "c": 6.246}, "sites": [["Cu", "8f", 0, 0.1292, 0.0537], ["Hf", "4c", 0, 0.4186, 0.25], ["Si", "4c", 0, 0.7059, 0.25]], "relaxed_in": "r²SCAN", "starting_structure": "a calculated one from the Alexandria database"}, "ground_state": {"method": "r²SCAN", "program": "dft", "energy_above_hull_meV_per_atom": 76, "magnetic_order": "none"}, "notes_on_the_results": {"notes": ["The free electrons' plasma energy is 3.54 eV (4.1 along a, 3.1 along b and 3.4 along c). The plasmon is given for light polarised along a, where the crystal conducts best. That polarisation's ε₁ first rises through zero at 0.72 eV, but with an ε₂ of 26 that is too damped to count as a plasmon. The lowest zero that is sharp, or has little loss, is the plasmon at 17.98 eV.", "Up to 8 eV, the mean ε₂ of the transitions between bands has a local peak of 28 at 1.0 eV. For light polarised along a, the ε₂ of the transitions between bands is already over 1 at 0.3 eV, the lowest energy that is looked at, so no onset is given. A clear window, in which it stays under 1 just above the plasmon, is looked for only where the plasmon lies under 5 eV.", "At 633 nm, depending on the polarisation, it reflects 56% along a, 54% along b and 53% along c, a contrast of 3 points.", "The absorption of a small sphere of it in water has no strong, clear peak between 0.5 and 5 eV, but rises to 44 μm² per μm³ by 5 eV. The sphere's plasmon needs ε₁ near −3.5 and a small ε₂.", "From 2.55 eV to 5.71 eV, ε₁ is negative for one polarisation and positive for another, and that is the widest of several such stretches. But to count as hyperbolic it has to be larger in size than ε₂ in both, and no such range is 0.05 eV wide. Within that stretch it comes nearest at 4.12 eV, where ε is 3.9 + 15i along a, 3.8 + 12i along b and −3.0 + 9.6i along c."]}, "run_times": {"this_property": ["r²SCAN single point with independent-particle optics (8 atoms, 576 k-points, 288-point k-mesh for the optics, 116 bands, k·p interpolation between the k-points): 2.4 min on 4 vCPUs (Intel Xeon)."]}}